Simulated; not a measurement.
{"material": "amorphous BaHfO₃ on Ge", "family": "amorphous insulators on silicon, germanium and other cubic channels", "design": {"channel": "Ge", "host": "Ba", "guest": "Hf", "share": 0.5, "nitrogen": 0}, "what": "one periodic stack of amorphous BaHfO₃ and Ge(001), with two interfaces", "formula": "Ba23Hf23Ge88O85", "method": "A stack is periodic, with two abrupt interfaces on Ge(001), and has no native oxide, interlayer, hydrogen or fixed charge. The insulator has just enough extra anions to take the electrons of the faces' cut bonds. The insulator was melted and quenched between the faces by the learned potential PET-MAD, with every mass set to 25 u, under restraints that keep the channel whole, its back bonds free of anions, the anions apart and the film unpolarised. Then r²SCAN relaxed it for up to about eight steps at one k-point, with the channel's inner planes held, and lined up the two sides by the potentials at their atoms. The insulator's edges are medians over 6 cells of the glass alone, which PET-MAD quenched and r²SCAN relaxed. They are from PBE0 with 1/ε∞ of exact exchange, in one snapshot of PET-MAD's zero-point and 300 K vibrations. The channel's edges are HSE06's at r²SCAN's lattice, with the valence edge raised as spin–orbit coupling raises r²SCAN's. The code is our DFT code, but for the channel's lattice and spin–orbit shift and the glass's ε∞, which are VASP's.", "check_against_measurements": {"summary": "This method failed its check, against internal photoemission from one group on 12 channels and photoemission from seven groups on silicon. Between channels, a change in the insulator's conduction edge over the channel's valence edge was 0.68 eV off (root mean square), where 0.5 was allowed and predicting no change gives 0.70. A change of insulator was 0.69 eV off for electrons, against 0.64, and 0.87 for holes, against 0.92. Without silica, both were about twice as far off as predicting no change. Against internal photoemission, the conduction edges of insulators other than silica lay 0.5 eV too low on silicon, on average, and 0.5 eV too high on germanium. Barriers for holes were 0.7 eV too high on average, and Al₂O₃'s and HfO₂'s on silicon 0.9 to 2.3 eV too high. Nine of the alloy channels weren't compared, SiGe among them. The channel's gap, which the barrier for electrons subtracts, is unchecked, as are the density, the permittivity and the bonds.", "properties": {}}, "caveats": ["The potential feels no long-range field, and it sets where the ions near the interface end up, and so the interface's dipole. Melting eight pairs again in r²SCAN moved their mean barriers by up to 0.7 eV, and the standard errors leave that out.", "A stack has a gap if r²SCAN gives it over 0.3 eV at its one k-point. The others are averaged in, and the mean is unsound if they are the majority.", "By our own rule, a cell is partly crystallised if its cations' strongest Bragg peak is over half a perfect crystal's. Glassy ones have 0.15 to 0.4 of it, and some lie between.", "The hybrid's gaps of these glasses can miss those of real films by about 2 eV either way. Silica's is 9.9 eV against a measured 8.9 (Afanas'ev and Stesmans, 2000)."], "against_photoemission": "This very pair wasn't compared. In the check's HfO₂ on Ge, the insulator's conduction edge over the channel's valence edge is 0.52 eV above one group's measured value, and the barrier for holes is within 0.1 eV of what follows from that group's gap of the insulator. In the check's Hf₂La₂O₇ on Ge, the insulator's conduction edge over the channel's valence edge is 0.71 eV above one group's measured value, and the barrier for holes is 0.65 eV below what follows from that group's gap of the insulator. This design may miss by another amount.", "this_stack": {"electron_barrier_ev": 1.817, "hole_barrier_ev": 3.111, "r2scan_gap_at_one_k_point_ev": 0.504}, "mean_of_all_stacks": {"electron_barrier_ev": 2.449, "hole_barrier_ev": 2.478, "percent_with_a_gap": 90.0}, "partly_crystallised": false, "strongest_bragg_peak_of_the_cations": 0.256, "mean_atom_of_the_channel_faces": {"bonds_to_insulator_anions": 2.25, "bonds_to_insulator_cations": 0.0, "bonds_along_the_face": 0.0, "share_with_under_four_bonds": 0.0}, "largest_force_left_ev_angstrom": 0.143, "quench_ps": 13.8, "structure_from_learned_potential": {"lattice_angstrom": [[11.361, 0.0, 0.0], [0.0, 11.361, 0.0], [0.0, 0.0, 35.164]], "sites_fractional": [["Ge", 0.0344, 0.0049, 0.4075], ["Ge", 0.2141, 0.2364, 0.4179], ["Ge", 0.0082, 0.4256, 0.4141], ["Ge", 0.2675, 0.7791, 0.4049], ["Ge", 0.4662, 0.9957, 0.4069], ["Ge", 0.7576, 0.268, 0.4047], ["Ge", 0.5298, 0.5058, 0.4045], ["Ge", 0.7341, 0.7107, 0.4023], ["Ge", 0.1345, 0.3622, 0.362], ["Ge", 0.3593, 0.1351, 0.3658], ["Ge", 0.1303, 0.8767, 0.3604], ["Ge", 0.3805, 0.626, 0.3684], ["Ge", 0.6315, 0.3759, 0.3598], ["Ge", 0.8788, 0.1184, 0.3696], ["Ge", 0.6192, 0.8733, 0.3701], ["Ge", 0.8897, 0.6042, 0.3655], ["Ge", 0.9965, 0.244, 0.3242], ["Ge", 0.2535, 0.0047, 0.3223], ["Ge", 0.9957, 0.7473, 0.324], ["Ge", 0.2538, 0.5043, 0.3252], ["Ge", 0.4969, 0.2472, 0.3243], ["Ge", 0.7483, 0.9963, 0.3274], ["Ge", 0.5006, 0.7516, 0.3254], ["Ge", 0.7559, 0.5043, 0.3219], ["Ge", 0.125, 0.125, 0.2827], ["Ge", 0.375, 0.375, 0.2827], ["Ge", 0.125, 0.625, 0.2827], ["Ge", 0.375, 0.875, 0.2827], ["Ge", 0.625, 0.125, 0.2827], ["Ge", 0.875, 0.375, 0.2827], ["Ge", 0.625, 0.625, 0.2827], ["Ge", 0.875, 0.875, 0.2827], ["Ge", 0.0, 0.0, 0.2423], ["Ge", 0.25, 0.25, 0.2423], ["Ge", 0.0, 0.5, 0.2423], ["Ge", 0.25, 0.75, 0.2423], ["Ge", 0.5, 0.0, 0.2423], ["Ge", 0.75, 0.25, 0.2423], ["Ge", 0.5, 0.5, 0.2423], ["Ge", 0.75, 0.75, 0.2423], ["Ge", 0.125, 0.375, 0.2019], ["Ge", 0.375, 0.125, 0.2019], ["Ge", 0.125, 0.875, 0.2019], ["Ge", 0.375, 0.625, 0.2019], ["Ge", 0.625, 0.375, 0.2019], ["Ge", 0.875, 0.125, 0.2019], ["Ge", 0.625, 0.875, 0.2019], ["Ge", 0.875, 0.625, 0.2019], ["Ge", 0.0, 0.25, 0.1615], ["Ge", 0.25, 0.0, 0.1615], ["Ge", 0.0, 0.75, 0.1615], ["Ge", 0.25, 0.5, 0.1615], ["Ge", 0.5, 0.25, 0.1615], ["Ge", 0.75, 0.0, 0.1615], ["Ge", 0.5, 0.75, 0.1615], ["Ge", 0.75, 0.5, 0.1615], ["Ge", 0.125, 0.125, 0.1212], ["Ge", 0.375, 0.375, 0.1212], ["Ge", 0.125, 0.625, 0.1212], ["Ge", 0.375, 0.875, 0.1212], ["Ge", 0.625, 0.125, 0.1212], ["Ge", 0.875, 0.375, 0.1212], ["Ge", 0.625, 0.625, 0.1212], ["Ge", 0.875, 0.875, 0.1212], ["Ge", 0.0002, 1.0, 0.0806], ["Ge", 0.2612, 0.2376, 0.0815], ["Ge", 0.9983, 0.5004, 0.0795], ["Ge", 0.2489, 0.7505, 0.079], ["Ge", 0.4926, 0.0048, 0.0794], ["Ge", 0.7448, 0.258, 0.0784], ["Ge", 0.4998, 0.5027, 0.0797], ["Ge", 0.7506, 0.751, 0.081], ["Ge", 0.1369, 0.3698, 0.0466], ["Ge", 0.391, 0.1383, 0.0335], ["Ge", 0.1271, 0.8802, 0.0383], ["Ge", 0.3855, 0.6353, 0.0389], ["Ge", 0.6228, 0.388, 0.0342], ["Ge", 0.8777, 0.1321, 0.0414], ["Ge", 0.6167, 0.8722, 0.0431], ["Ge", 0.878, 0.6348, 0.0386], ["Ge", 0.035, 0.2302, 0.0049], ["Ge", 0.2393, 0.0134, 0.9964], ["Ge", 0.9835, 0.777, 0.9962], ["Ge", 0.2692, 0.4828, 0.0062], ["Ge", 0.4864, 0.3116, 0.9819], ["Ge", 0.7527, 0.9945, 0.0068], ["Ge", 0.5078, 0.7618, 0.9918], ["Ge", 0.7287, 0.5496, 0.9957], ["O", 0.1473, 0.0955, 0.4301], ["O", 0.4218, 0.9913, 0.8956], ["Hf", 0.5113, 0.2564, 0.4681], ["Ba", 0.8516, 0.3675, 0.6068], ["O", 0.5179, 0.7516, 0.8981], ["O", 0.6761, 0.2476, 0.4472], ["O", 0.483, 0.6597, 0.6139], ["O", 0.2108, 0.6579, 0.6189], ["Hf", 0.8383, 0.8779, 0.9281], ["O", 0.8117, 0.6518, 0.7259], ["O", 0.5819, 0.7535, 0.7438], ["O", 0.0003, 0.1745, 0.7099], ["Ba", 0.7546, 0.2787, 0.9406], ["O", 0.9372, 0.9749, 0.898], ["Hf", 0.8807, 0.6295, 0.6716], ["O", 0.4827, 0.1613, 0.5184], ["O", 0.5877, 0.3703, 0.5131], ["O", 0.0093, 0.5385, 0.9034], ["Hf", 0.5126, 0.6134, 0.7717], ["O", 0.0104, 0.1347, 0.8312], ["O", 0.622, 0.6539, 0.974], ["O", 0.6907, 0.5445, 0.7825], ["O", 0.4968, 0.0798, 0.4478], ["O", 0.7259, 0.1923, 0.5707], ["O", 0.77, 0.4904, 0.6719], ["Hf", 0.7235, 0.4877, 0.7278], ["O", 0.1253, 0.1211, 0.9811], ["Ba", 0.5618, 0.609, 0.5457], ["O", 0.5258, 0.7077, 0.8231], ["O", 0.956, 0.58, 0.6206], ["O", 0.6013, 0.9297, 0.8296], ["Ba", 0.6776, 0.1318, 0.7166], ["O", 0.7285, 0.0376, 0.9582], ["O", 0.1878, 0.5689, 0.8313], ["O", 0.3232, 0.2516, 0.4554], ["O", 0.002, 0.7429, 0.7836], ["O", 0.1033, 0.3295, 0.4444], ["O", 0.1715, 0.5362, 0.9712], ["Hf", 0.3471, 0.7664, 0.6148], ["Ba", 0.0319, 0.4029, 0.8381], ["O", 0.9374, 0.8195, 0.5698], ["Ba", 0.796, 0.0603, 0.844], ["O", 0.6882, 0.9202, 0.8973], ["O", 0.2197, 0.195, 0.5516], ["Ba", 0.0572, 0.7365, 0.8622], ["O", 0.4501, 0.4873, 0.8109], ["Hf", 0.6509, 0.7737, 0.86], ["O", 0.6282, 0.1647, 0.8859], ["Hf", 0.9969, 0.7246, 0.448], ["O", 0.3482, 0.6785, 0.7797], ["Ba", 0.9798, 0.9212, 0.7408], ["Hf", 0.0855, 0.43, 0.9372], ["O", 0.1836, 0.7205, 0.4437], ["Hf", 0.5168, 0.5822, 0.9221], ["O", 0.5512, 0.5015, 0.723], ["Ba", 0.6461, 0.3983, 0.8335], ["O", 0.1426, 0.3757, 0.6208], ["O", 0.7969, 0.7498, 0.6411], ["Hf", 0.8258, 0.6997, 0.5862], ["Ba", 0.2529, 0.4904, 0.468], ["O", 0.2229, 0.4828, 0.5375], ["O", 0.1051, 0.3021, 0.7721], ["Hf", 0.1314, 0.5377, 0.6521], ["O", 0.8218, 0.3805, 0.881], ["Ba", 0.341, 0.0959, 0.6029], ["Hf", 0.641, 0.8869, 0.7761], ["Hf", 0.8598, 0.6436, 0.7872], ["O", 0.0102, 0.5427, 0.4475], ["Ba", 0.8189, 0.886, 0.5071], ["O", 0.1644, 0.3266, 0.9023], ["O", 0.7869, 0.3237, 0.7375], ["Hf", 0.0874, 0.2343, 0.6619], ["Ba", 0.4531, 0.4611, 0.6534], ["O", 0.6303, 0.6102, 0.4254], ["Ba", 0.3826, 0.2943, 0.8879], ["O", 0.9734, 0.7201, 0.5002], ["O", 0.7679, 0.5459, 0.5626], ["O", 0.7779, 0.9869, 0.7628], ["O", 0.5018, 0.1824, 0.9534], ["O", 0.475, 0.4254, 0.4438], ["Ba", 0.2865, 0.0526, 0.495], ["O", 0.9784, 0.1744, 0.626], ["O", 0.6919, 0.0069, 0.6633], ["Hf", 0.3506, 0.6167, 0.8386], ["O", 0.798, 0.5085, 0.9526], ["O", 0.5437, 0.4153, 0.9451], ["Ba", 0.3287, 0.0039, 0.7126], ["O", 0.3794, 0.8858, 0.6534], ["O", 0.0469, 0.6526, 0.6887], ["O", 0.5007, 0.8934, 0.962], ["O", 0.6513, 0.5725, 0.883], ["O", 0.8846, 0.5784, 0.8395], ["O", 0.1783, 0.0093, 0.7684], ["Hf", 0.1475, 0.348, 0.5626], ["Ba", 0.8381, 0.4314, 0.4995], ["Hf", 0.9688, 0.3323, 0.7358], ["O", 0.337, 0.364, 0.9788], ["O", 0.4017, 0.6889, 0.956], ["O", 0.8574, 0.8833, 0.9896], ["O", 0.2373, 0.1482, 0.6641], ["Ba", 0.6006, 0.8132, 0.6721], ["O", 0.27, 0.153, 0.837], ["Ba", 0.3781, 0.9425, 0.8218], ["O", 0.8646, 0.3684, 0.4248], ["Hf", 0.1459, 0.1504, 0.7989], ["O", 0.7579, 0.7754, 0.8102], ["O", 0.2646, 0.5132, 0.6849], ["Hf", 0.5752, 0.2554, 0.5554], ["Hf", 0.3698, 0.8371, 0.9202], ["O", 0.4849, 0.2954, 0.6007], ["O", 0.2906, 0.7751, 0.8713], ["O", 0.3614, 0.8882, 0.4277], ["O", 0.8147, 0.7532, 0.4433], ["Ba", 0.825, 0.019, 0.6095], ["O", 0.0303, 0.3991, 0.6874], ["O", 0.3134, 0.8504, 0.5682], ["Hf", 0.5715, 0.0419, 0.9214], ["O", 0.5199, 0.9973, 0.753], ["O", 0.3938, 0.5253, 0.8877], ["Ba", 0.1279, 0.7027, 0.5511], ["O", 0.9987, 0.912, 0.4462], ["Hf", 0.8291, 0.5509, 0.8955], ["Ba", 0.1235, 0.0954, 0.9031], ["O", 0.9829, 0.309, 0.9638], ["O", 0.9841, 0.7671, 0.9465], ["O", 0.2497, 0.9371, 0.9517], ["O", 0.9856, 0.36, 0.547], ["O", 0.8126, 0.7377, 0.8931], ["O", 0.6976, 0.7814, 0.5583], ["Ba", 0.165, 0.5846, 0.7523], ["O", 0.9383, 0.4861, 0.7653]]}, "structure_after_r2scan": {"lattice_angstrom": [[11.361, 0.0, 0.0], [0.0, 11.361, 0.0], [0.0, 0.0, 35.164]], "sites_fractional": [["Ge", 0.0373, 0.9973, 0.4028], ["Ge", 0.2163, 0.2274, 0.4145], ["Ge", 0.0127, 0.4151, 0.4176], ["Ge", 0.274, 0.773, 0.3997], ["Ge", 0.4718, 0.9868, 0.4036], ["Ge", 0.7612, 0.2652, 0.4043], ["Ge", 0.531, 0.5026, 0.4025], ["Ge", 0.7407, 0.7028, 0.4047], ["Ge", 0.1331, 0.3635, 0.3629], ["Ge", 0.3647, 0.1293, 0.3652], ["Ge", 0.1356, 0.8736, 0.3569], ["Ge", 0.3863, 0.6222, 0.3655], ["Ge", 0.6362, 0.3733, 0.3593], ["Ge", 0.8807, 0.116, 0.3691], ["Ge", 0.6287, 0.8675, 0.3711], ["Ge", 0.8944, 0.6039, 0.366], ["Ge", 0.9969, 0.245, 0.3242], ["Ge", 0.2561, 0.0065, 0.3206], ["Ge", 0.9944, 0.7458, 0.3229], ["Ge", 0.2527, 0.5027, 0.3244], ["Ge", 0.4976, 0.2467, 0.3237], ["Ge", 0.7488, 0.9955, 0.3266], ["Ge", 0.5056, 0.7525, 0.3246], ["Ge", 0.7588, 0.506, 0.3218], ["Ge", 0.125, 0.125, 0.2827], ["Ge", 0.375, 0.375, 0.2827], ["Ge", 0.125, 0.625, 0.2827], ["Ge", 0.375, 0.875, 0.2827], ["Ge", 0.625, 0.125, 0.2827], ["Ge", 0.875, 0.375, 0.2827], ["Ge", 0.625, 0.625, 0.2827], ["Ge", 0.875, 0.875, 0.2827], ["Ge", 0.0, 0.0, 0.2423], ["Ge", 0.25, 0.25, 0.2423], ["Ge", 0.0, 0.5, 0.2423], ["Ge", 0.25, 0.75, 0.2423], ["Ge", 0.5, 0.0, 0.2423], ["Ge", 0.75, 0.25, 0.2423], ["Ge", 0.5, 0.5, 0.2423], ["Ge", 0.75, 0.75, 0.2423], ["Ge", 0.125, 0.375, 0.2019], ["Ge", 0.375, 0.125, 0.2019], ["Ge", 0.125, 0.875, 0.2019], ["Ge", 0.375, 0.625, 0.2019], ["Ge", 0.625, 0.375, 0.2019], ["Ge", 0.875, 0.125, 0.2019], ["Ge", 0.625, 0.875, 0.2019], ["Ge", 0.875, 0.625, 0.2019], ["Ge", 0.0, 0.25, 0.1615], ["Ge", 0.25, 0.0, 0.1615], ["Ge", 0.0, 0.75, 0.1615], ["Ge", 0.25, 0.5, 0.1615], ["Ge", 0.5, 0.25, 0.1615], ["Ge", 0.75, 0.0, 0.1615], ["Ge", 0.5, 0.75, 0.1615], ["Ge", 0.75, 0.5, 0.1615], ["Ge", 0.125, 0.125, 0.1212], ["Ge", 0.375, 0.375, 0.1212], ["Ge", 0.125, 0.625, 0.1212], ["Ge", 0.375, 0.875, 0.1212], ["Ge", 0.625, 0.125, 0.1212], ["Ge", 0.875, 0.375, 0.1212], ["Ge", 0.625, 0.625, 0.1212], ["Ge", 0.875, 0.875, 0.1212], ["Ge", 0.9997, 0.9983, 0.0814], ["Ge", 0.2586, 0.2397, 0.0816], ["Ge", 0.9961, 0.5017, 0.0798], ["Ge", 0.2482, 0.7494, 0.0794], ["Ge", 0.4916, 0.0065, 0.0796], ["Ge", 0.7444, 0.2582, 0.0791], ["Ge", 0.4991, 0.5037, 0.0797], ["Ge", 0.75, 0.7525, 0.0806], ["Ge", 0.1318, 0.3702, 0.0463], ["Ge", 0.3882, 0.1404, 0.0336], ["Ge", 0.1245, 0.8784, 0.0386], ["Ge", 0.3821, 0.6342, 0.0383], ["Ge", 0.6234, 0.3894, 0.0342], ["Ge", 0.8754, 0.1291, 0.0427], ["Ge", 0.6141, 0.8736, 0.0424], ["Ge", 0.878, 0.6363, 0.0373], ["Ge", 0.0287, 0.2284, 0.0064], ["Ge", 0.235, 0.015, 0.9984], ["Ge", 0.9807, 0.7813, 0.9954], ["Ge", 0.2641, 0.4812, 0.0059], ["Ge", 0.4829, 0.3084, 0.9848], ["Ge", 0.7518, 0.994, 0.0071], ["Ge", 0.5066, 0.7598, 0.992], ["Ge", 0.7285, 0.5497, 0.9953], ["O", 0.1484, 0.0859, 0.4266], ["O", 0.4128, 0.993, 0.897], ["Hf", 0.508, 0.248, 0.4655], ["Ba", 0.8475, 0.3585, 0.6087], ["O", 0.5087, 0.75, 0.8967], ["O", 0.6769, 0.2456, 0.4467], ["O", 0.4946, 0.6316, 0.6168], ["O", 0.2223, 0.6083, 0.6218], ["Hf", 0.832, 0.8816, 0.9276], ["O", 0.8028, 0.653, 0.7264], ["O", 0.5598, 0.7494, 0.7407], ["O", 0.9974, 0.1551, 0.7167], ["Ba", 0.7436, 0.2783, 0.941], ["O", 0.9251, 0.9852, 0.8975], ["Hf", 0.8814, 0.6241, 0.674], ["O", 0.4771, 0.1533, 0.5158], ["O", 0.5718, 0.3692, 0.5128], ["O", 0.001, 0.5411, 0.9041], ["Hf", 0.5034, 0.6052, 0.7701], ["O", 0.9826, 0.0888, 0.8112], ["O", 0.6212, 0.6528, 0.9735], ["O", 0.6788, 0.5427, 0.7834], ["O", 0.4993, 0.0748, 0.4442], ["O", 0.712, 0.2008, 0.5683], ["O", 0.7701, 0.4861, 0.6739], ["Hf", 0.7224, 0.4797, 0.7296], ["O", 0.1223, 0.1226, 0.9823], ["Ba", 0.5593, 0.6223, 0.5437], ["O", 0.52, 0.7095, 0.8205], ["O", 0.9523, 0.5661, 0.6225], ["O", 0.5897, 0.928, 0.8302], ["Ba", 0.6408, 0.1251, 0.7159], ["O", 0.7233, 0.0362, 0.9585], ["O", 0.184, 0.5661, 0.8335], ["O", 0.324, 0.2422, 0.4532], ["O", 0.997, 0.7318, 0.7845], ["O", 0.1059, 0.3138, 0.4448], ["O", 0.168, 0.5345, 0.9702], ["Hf", 0.3504, 0.723, 0.612], ["Ba", 0.0311, 0.4006, 0.8415], ["O", 0.9427, 0.7907, 0.5685], ["Ba", 0.7762, 0.061, 0.8426], ["O", 0.6801, 0.9202, 0.8973], ["O", 0.2089, 0.1538, 0.553], ["Ba", 0.0515, 0.7345, 0.8626], ["O", 0.4401, 0.4855, 0.8106], ["Hf", 0.6431, 0.7743, 0.8597], ["O", 0.6179, 0.1643, 0.8861], ["Hf", 0.0094, 0.7132, 0.4456], ["O", 0.3372, 0.671, 0.7789], ["Ba", 0.9616, 0.9333, 0.7518], ["Hf", 0.0647, 0.4323, 0.9407], ["O", 0.19, 0.7043, 0.4359], ["Hf", 0.5123, 0.5817, 0.9226], ["O", 0.5475, 0.4928, 0.7234], ["Ba", 0.63, 0.3941, 0.8353], ["O", 0.128, 0.3394, 0.622], ["O", 0.8053, 0.751, 0.6438], ["Hf", 0.8233, 0.6906, 0.5886], ["Ba", 0.2573, 0.4741, 0.4693], ["O", 0.2175, 0.439, 0.5381], ["O", 0.0893, 0.3094, 0.7738], ["Hf", 0.1243, 0.5026, 0.6551], ["O", 0.8156, 0.3791, 0.8806], ["Ba", 0.3401, 0.0748, 0.6075], ["Hf", 0.6174, 0.8775, 0.7759], ["Hf", 0.85, 0.6417, 0.7871], ["O", 0.0166, 0.531, 0.4514], ["Ba", 0.8462, 0.8718, 0.5077], ["O", 0.1447, 0.3271, 0.9066], ["O", 0.7699, 0.3076, 0.7367], ["Hf", 0.0712, 0.2031, 0.6645], ["Ba", 0.4428, 0.4395, 0.6551], ["O", 0.6284, 0.607, 0.425], ["Ba", 0.366, 0.2997, 0.8961], ["O", 0.0174, 0.7353, 0.4976], ["O", 0.7695, 0.5437, 0.561], ["O", 0.7451, 0.9811, 0.7592], ["O", 0.5004, 0.1833, 0.9541], ["O", 0.4736, 0.4166, 0.4403], ["Ba", 0.287, 0.0386, 0.4903], ["O", 0.9483, 0.1487, 0.6325], ["O", 0.6426, 0.0058, 0.6593], ["Hf", 0.3463, 0.6188, 0.8383], ["O", 0.7984, 0.508, 0.9521], ["O", 0.5377, 0.4159, 0.9462], ["Ba", 0.3159, 0.9479, 0.7116], ["O", 0.3704, 0.8616, 0.6446], ["O", 0.0491, 0.6245, 0.6907], ["O", 0.4996, 0.8906, 0.9612], ["O", 0.645, 0.5733, 0.8825], ["O", 0.8804, 0.5749, 0.839], ["O", 0.1928, 0.0091, 0.7684], ["Hf", 0.1394, 0.3087, 0.5637], ["Ba", 0.8191, 0.3964, 0.5017], ["Hf", 0.9517, 0.317, 0.7365], ["O", 0.3347, 0.3637, 0.9786], ["O", 0.399, 0.6881, 0.956], ["O", 0.8512, 0.881, 0.989], ["O", 0.2159, 0.1079, 0.6654], ["Ba", 0.5965, 0.7937, 0.6693], ["O", 0.2284, 0.1561, 0.8406], ["Ba", 0.3651, 0.9551, 0.8235], ["O", 0.8658, 0.3641, 0.4262], ["Hf", 0.1325, 0.147, 0.7946], ["O", 0.7498, 0.7756, 0.8091], ["O", 0.2515, 0.4687, 0.6892], ["Hf", 0.5561, 0.2526, 0.5543], ["Hf", 0.3638, 0.8363, 0.9208], ["O", 0.4648, 0.2784, 0.6009], ["O", 0.2838, 0.7783, 0.8715], ["O", 0.3647, 0.8814, 0.4241], ["O", 0.8217, 0.7318, 0.4474], ["Ba", 0.7867, 0.0101, 0.6082], ["O", 0.0132, 0.3717, 0.6871], ["O", 0.3329, 0.7582, 0.5592], ["Hf", 0.564, 0.041, 0.9223], ["O", 0.4928, 0.9885, 0.7561], ["O", 0.3927, 0.523, 0.8872], ["Ba", 0.1166, 0.6464, 0.5544], ["O", 0.9956, 0.8991, 0.4391], ["Hf", 0.8217, 0.5509, 0.8945], ["Ba", 0.1192, 0.0883, 0.9059], ["O", 0.9672, 0.3045, 0.9661], ["O", 0.9852, 0.7781, 0.9454], ["O", 0.247, 0.9389, 0.9535], ["O", 0.9777, 0.3296, 0.5487], ["O", 0.8076, 0.7393, 0.8926], ["O", 0.6991, 0.7868, 0.5638], ["Ba", 0.1565, 0.5622, 0.7549], ["O", 0.9087, 0.4773, 0.7615]]}, "definitions": "The barrier for holes is the channel's valence edge less the insulator's, and that for electrons is the insulator's conduction edge less the channel's. By our own rule, the glass's valence edge passes over one filled level for every 20 anions, which in oxides usually puts it 0.2 to 0.7 eV under the highest, and with nitrogen can put it further. Its conduction edge passes over up to as many empty levels that are spread over fewer than ten atoms.", "run_times": ["r²SCAN and HSE06 on the channel's crystal in our DFT code (8 atoms): 44 s on 16 vCPUs (Intel Xeon).", "melt, quench and vibrations of the glass with PET-MAD, 6 runs (95 atoms): 847 to 1,868 s each on 4 vCPUs (AMD EPYC, Intel Xeon).", "r²SCAN relaxation of the glass in our DFT code, 6 runs (95 atoms): 130 to 1,600 s each on 16 vCPUs (AMD EPYC, Intel Xeon).", "levels of the glass in our DFT code, once with HSE06 and twice with dielectric-dependent PBE0, 6 runs (95 atoms): 449 to 1,434 s each on 16 vCPUs (AMD EPYC, Intel Xeon).", "melt and quench of the insulator on the channel with PET-MAD, 10 runs (219 atoms): 975 to 1,292 s each on 16 vCPUs (AMD EPYC).", "r²SCAN relaxation of the stack in our DFT code, 10 runs (219 atoms): 273 to 597 s each on 16 vCPUs (AMD EPYC)."]}